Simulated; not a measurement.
{"formula": "TiSb", "space_group": "P6_3/mmc", "property": "relaxed structure and formation energy", "method": {"name": "r²SCAN", "program": "dft", "known_error": "On compounds other than oxides and halides in our tests, it missed measured formation enthalpies by 0.06 eV per atom and volumes by 1.6% on average. Its competing phases and elements may have used any of our builds. Put on one zero, their energies agreed within 0.13 meV per atom in nine of ten, but about one magnetic run in fifty ended in another state."}, "notes": ["A learned potential took the relaxation's first steps, and DFT finished it. No distortion of lower symmetry was looked for, except any that an order of spins or orbitals brings, so the crystal may be unstable against one.", "The values with spin–orbit coupling rest on a further run, with no atom moved and the spins started along c. All the others leave it out.", "The hull is built from a list of measured and predicted phases of these elements, in the same method. Most of those were relaxed by a learned potential and then loosely by DFT, which in a few left the potential's cell as it was.", "In our tests the cohesive energies of 22 transition metals missed by 0.4 eV per atom on average, and a compound carries its elements' errors in proportion.", "The states at the Fermi level are averaged over about 0.1 eV.", "A label such as Sb1 counts that element's sites, in the structure's order.", "A crystal with this formula and space group has been made, but this one began from another, predicted structure, and needn't have the same arrangement of atoms.", "The formation energy is relative to ω-Ti (lower in r²SCAN than its usual form) and rhombohedral Sb."], "caution": "Some of these results are doubtful; see the notes after them.", "values": {"formation_energy_eV_per_atom": -0.51, "energy_above_hull_meV_per_atom": 57, "cohesive_energy_eV_per_atom": 4.12, "band_gap_eV": 0.0, "states_at_fermi_level_per_eV_per_atom": 0.49, "unenhanced_sommerfeld_coefficient_mJ_per_K2_per_mol_of_atoms": 1.16, "density_g_per_cm3": 6.45, "volume_Å3_per_atom": 21.83, "magnetic_order": "antiferromagnetic", "kind_of_order_is_decided_in_this_method": true, "net_moment_μB_per_formula_unit": 0.0, "formation_energy_with_spin_orbit_eV_per_atom": -0.51, "band_gap_with_spin_orbit_eV": 0.0, "states_at_fermi_level_with_spin_orbit_per_eV_per_atom": 0.49, "dimensions_of_bonding": 3, "is_polar": false, "nearest_neighbours_Å": {"Ti–Sb": 2.76}, "neighbours": {"Ti": "6 Sb (3 at 2.76 and 3 at 2.83 Å) and 1 Ti at 3.38 Å", "Sb1": "6 Ti at 2.76 Å [octahedron]", "Sb2": "6 Ti at 2.83 Å [trigonal prism]"}, "shortest_distances_of_other_pairs_Å": {"Sb–Sb": 3.94}, "lowest_mixture_of_other_formulas": [{"formula": "Ti10Sb7", "space_group": "P-31m", "share_of_atoms": 0.654, "formation_energy_eV_per_atom": -0.566, "structure_is_by_analogy": true}, {"formula": "TiSb2", "space_group": "I4/mcm", "share_of_atoms": 0.346, "formation_energy_eV_per_atom": -0.417, "structure_is_from": "the Materials Project"}], "energy_above_that_mixture_meV_per_atom": 4}, "structure": {"cell": {"a": 3.939, "c": 12.999}, "sites": [["Ti", "4f", "1/3", "2/3", 0.6201], ["Sb", "2a", 0, 0, 0], ["Sb", "2c", "1/3", "2/3", 0.25]], "relaxed_in": "r²SCAN", "before_relaxation": {"source": "a calculated one from the Open Quantum Materials Database", "space_group": "P6_3/mmc", "cell": {"a": 3.945, "c": 12.84}, "sites": [["Ti", "4f", "1/3", "2/3", 0.6189], ["Sb", "2a", 0, 0, 0], ["Sb", "2c", "1/3", "2/3", 0.25]]}}, "notes_on_the_results": {"notes": ["The crystal lies 57 meV per atom above another structure of this formula, a measured one (COD 1531830) in space group P6_3/mmc too but with its atoms arranged differently. That structure has a formation energy of −0.567 eV per atom and 22.1 Å³ per atom, and is listed with 4 atoms in its primitive cell. On its own mesh of k-points, that structure's gap is zero in r²SCAN.", "The relaxed crystal is itself among the listed phases.", "Only some starts reach its moments, and DFT often gives such a metal moments that the real one lacks, so this one's may not be real."]}, "run_times": {"relaxation_and_ground_state": ["The learned potential PET-MAD, first guess at the structure, which DFT may not use (8 atoms): 14 s on 4 vCPUs (AMD EPYC).", "r²SCAN single point, 18 runs (8 atoms): from 7 s (243 k-points, light settings) to 91 s (243 k-points, spin-polarised, light settings) on 4 vCPUs (Intel Xeon), summing to 8.6 min.", "r²SCAN single point, 6 runs (16 atoms, 150 k-points, spin-polarised, light settings): 10 to 18 s each on 16 vCPUs (Intel Xeon), summing to 81 s.", "r²SCAN relaxation, 2 runs (8 atoms, 300 k-points, 5 steps): 23 to 46 s each on 4 vCPUs (Intel Xeon).", "r²SCAN relaxation (8 atoms, 300 k-points, spin-polarised, 5 steps): 20 s on 16 vCPUs (Intel Xeon).", "r²SCAN single point with band energies (8 atoms, 676 k-points, bands at 123 k-points, spin-polarised): 34 s on 16 vCPUs (Intel Xeon).", "r²SCAN single point with density of states (8 atoms, 192 k-points, 1,536-point k-mesh for the density of states, spin-polarised): 16 s on 16 vCPUs (Intel Xeon).", "r²SCAN+SOC single point with density of states (8 atoms, 192 k-points, 1,536-point k-mesh for the density of states): 50 s on 16 vCPUs (Intel Xeon).", "Together these used 93 vCPU-minutes."]}}